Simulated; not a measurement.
{"formula": "SrEuAg2Te2F2", "space_group": "P4mm", "property": "magnetic ground state among collinear orders", "method": {"name": "r²SCAN", "program": "dft", "known_error": "On compounds whose moments are Eu's in our tests, it told rightly whether a magnet has a net moment or is an antiferromagnet in 40 of 65, gave a net moment to 25 of the 51 antiferromagnets, and gave moments to all 6 that have no magnetic order. Its competing phases and elements may have used any of our builds. Put on one zero, their energies agreed within 0.13 meV per atom in nine of ten, but about one magnetic run in fifty ended in another state."}, "notes": ["The moments are spins alone, and a site's is that within a sphere whose radius is about 0.4 of its atom's shortest bond.", "The values with spin–orbit coupling rest on a further run, with no atom moved and the spins started along c. All the others leave it out.", "r²SCAN can make the volume of a compound of divalent Eu 5% too small.", "r²SCAN puts europium's filled 4f states too high, so the real gap may be much wider than r²SCAN's.", "The ground state's two gaps alone don't show whether spin–orbit coupling has inverted the bands.", "With spin–orbit coupling a gap in r²SCAN is usually too narrow, unless the bands are inverted, so it needn't be nearer the real one than the gap without."], "caution": "Some of these results are doubtful; see the notes after them.", "structure": {"cell": {"a": 4.312, "c": 9.686}, "sites": [["Ag", "2c", 0.5, 0, 0], ["Sr", "1a", 0, 0, 0.3684], ["Eu", "1b", 0.5, 0.5, 0.6412], ["Te", "1a", 0, 0, 0.7998], ["Te", "1b", 0.5, 0.5, 0.2002], ["F", "2c", 0.5, 0, 0.503]], "relaxed_in": "r²SCAN", "starting_structure": "a calculated one from the Open Quantum Materials Database"}, "values": {"magnetic_order": "ferromagnetic", "kind_of_order_is_decided_in_this_method": false, "net_moment_μB_per_formula_unit": 7.0, "magnetisation_T": 0.45, "site_moments_μB": {"Eu": 6.77}, "with_spin_orbit": {"sizes_of_spin_moments_μB": {"Eu": 6.75}, "net_spin_moment_μB_per_formula_unit": 6.98}, "without_it_on_the_same_k_points": {"sizes_of_spin_moments_μB": {"Eu": 6.77}, "net_spin_moment_μB_per_formula_unit": 7.0}, "list_of_orders": [{"order": "spins opposed in all of the Eu–Eu pairs at 4.31 Å and none at 9.69 Å", "energy_meV_per_magnetic_atom": -0.2}, {"order": "spins opposed in all of the Eu–Eu pairs at 4.31 Å and all at 9.69 Å", "energy_meV_per_magnetic_atom": -0.2}, {"order": "parallel spins", "energy_meV_per_magnetic_atom": 0}, {"order": "spins opposed in none of the Eu–Eu pairs at 4.31 Å and all at 9.69 Å", "energy_meV_per_magnetic_atom": 0.2}]}, "ground_state": {"method": "r²SCAN", "program": "dft", "energy_above_hull_meV_per_atom": 7}, "notes_on_the_results": {"notes": ["By their coarse meshes of k-points, the list's energies can be several meV off.", "The lowest orders that were compared lie within 1 meV per magnetic atom of each other, so in this method the crystal would order only below about 10 K, if at all, unless other pairs of spins couple more strongly.", "The magnetic order is undecided, since the lowest states are too close to rank with confidence. One of them has opposed spins and no net moment, and the values are for another.", "No state is clearly lower than this one, of those found from six collinear starts. The list's distances and energies, per Eu, are from rougher runs with fewer k-points, on the structure relaxed from parallel spins. With the full k-points, and relaxed only where that promised a gain, the best other state lies 0.2 meV per Eu lower. That is so slight that parallel spins are shown by convention. The gap depends on the order: in r²SCAN and on the same k-points, another state, with opposed spins and no net moment, has a gap that is 0.10 eV wider. The list leaves out further states, from +0.3 up."]}}